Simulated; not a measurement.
{"formula": "Cr2Ni5Ir2", "space_group": "P-1", "property": "plasma frequency and Fermi velocity", "method": {"name": "r²SCAN", "program": "The DFT code and BoltzTraP2 26.3.1", "known_error": "In our tests on 28 metals, its plasma frequencies missed the measured ones by 13% in the median and were mostly too high, most of all in the magnets Fe and FeSn, at 1.7 and 2.6 times the measured."}, "notes": ["BoltzTraP2 interpolated the bands from 11876 irreducible k-points. The sums over the Fermi surface are at 300 K, without spin–orbit coupling. The plasma frequency is Drude's, unscreened. All electrons are taken to have one mean free path λ, which isn't calculated. Correlations that make electrons heavier are left out.", "These are the figures of the magnetic order that is given, and can change much with that order.", "The remaining notes are on the crystal's structure and ground state.", "r²SCAN puts the magnetic metals Cr, Fe and Co too low in energy beside many of their compounds, so one that has been made can seem unstable, most of all where that element is among its competing phases.", "r²SCAN can give a metal moments that are too large, or that the real one lacks, and can choose the wrong order."], "structure": {"cell": {"a": 4.419, "b": 4.447, "c": 5.726, "alpha": 82.79, "beta": 75.22, "gamma": 80.52}, "sites": [["Cr", "2i", 0.4412, 0.887, 0.2265], ["Ni", "1a", 0, 0, 0], ["Ni", "2i", 0.1071, 0.2265, 0.5522], ["Ni", "2i", 0.214, 0.4443, 0.1113], ["Ir", "2i", 0.3282, 0.672, 0.678]], "relaxed_in": "r²SCAN", "starting_structure": "a calculated one from the Alexandria database"}, "values": {"plasma_frequency_eV": 2.64, "rms_fermi_velocity_1e5_m_per_s": 1.82, "resistivity_times_mean_free_path_1e-16_ohm_m2": 14.1, "lowest_plasma_frequency_eV": 2.38, "highest_plasma_frequency_eV": 2.87, "resistivity_times_mean_free_path_along_best_axis_1e-16_ohm_m2": 12.5, "resistivity_times_mean_free_path_along_worst_axis_1e-16_ohm_m2": 16.2}, "ground_state": {"method": "r²SCAN", "program": "dft", "energy_above_hull_meV_per_atom": 93, "magnetic_order": "antiferromagnetic"}, "notes_on_the_results": {"notes": ["The plasma frequency is 2.87 eV at 22° from the normal to the bc plane, 2.65 at 20° from c and 2.38 at 24° from [11−1], with a root mean square of 2.64. On their own k-mesh, these sums have 0.96 states per eV and atom at the Fermi level.", "The resistivity times λ is 12.5 × 10⁻¹⁶ Ω m² at 22° from the normal to the bc plane, 13.9 at 14° from [011] and 16.2 at 21° from [11−1], with a harmonic mean of 14.1."]}, "run_times": {"this_property": ["r²SCAN single point with band energies, 72 runs (18 atoms, 480 k-points, spin-polarised): from 54 s to 3.0 min (both of those: bands at 283 k-points) on 16 vCPUs, summing to 98 min.", "BoltzTraP2, band interpolation and Boltzmann transport, 3 runs (18 atoms, 32 bands): from 6 s (182 irreducible k-points) to 12 s (1,444 irreducible k-points) on 4 vCPUs (Intel Xeon), summing to 25 s.", "BoltzTraP2, band interpolation and Boltzmann transport, 2 runs (18 atoms, 32 bands): 45 s (4,048 irreducible k-points) and 5.7 min (11,876 irreducible k-points) on 32 vCPUs (AMD EPYC).", "Together these used 30 vCPU-hours."]}}